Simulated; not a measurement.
{"formula": "Mg2SiO4", "space_group": "Pnma", "property": "an insulator's quasiparticle gap, as photoemission measures it", "method": {"name": "G₀W₀, starting from the crystal as relaxed in r²SCAN", "program": "dft", "settings": {"start": "HSE06"}, "as_run": ["G₀W₀ from HSE06, by the DFT code, on the structure that r²SCAN relaxed in the DFT code, with the screening's full dependence on frequency and without spin–orbit coupling or phonons."], "by_quantity": ["band gap, least direct gap: G₀W₀ from HSE06"], "in_general": "One step of many-body perturbation theory corrects a starting functional's band edges for screened exchange and correlation. Excitons, phonons and spin–orbit coupling, which usually lower absorption edges, are left out. Started from r²SCAN it averaged 0.1 eV above 24 simple solids' measured gaps, and started from HSE06 0.3, scattering by 0.2. From r²SCAN, shallow filled d levels left gaps too narrow, by 1.4 eV in CuCl and 0.5 in ZnO, probably partly because our basis is incomplete. The DFT code calculates the quasiparticle levels. Our own scripts extrapolate them in plane waves and k-points, interpolate the corrections onto the crystal's denser bands, and for heavy atoms may estimate spin–orbit coupling from its effect in r²SCAN."}, "notes": ["G₀W₀ from HSE06, by the DFT code, on the structure that r²SCAN relaxed in the DFT code, with the screening's full dependence on frequency and without spin–orbit coupling or phonons."], "structure": {"cell": {"a": 10.183, "b": 5.974, "c": 4.752}, "sites": [["Mg", "4a", 0, 0, 0], ["Mg", "4c", 0.2233, 0.25, 0.4911], ["Si", "4c", 0.4062, 0.25, 0.9259], ["O", "4c", 0.0535, 0.25, 0.722], ["O", "4c", 0.4084, 0.25, 0.266], ["O", "8d", 0.163, 0.5326, 0.2765]], "relaxed_in": "r²SCAN", "starting_structure": "a measured one from the Crystallography Open Database"}, "values": {"band_gap_by_G₀W₀_from_HSE06_in_eV": 8.81, "least_direct_gap_by_G₀W₀_from_HSE06_in_eV": 8.81, "excess_of_the_least_direct_gap_over_the_band_gap_by_G₀W₀_from_HSE06_in_eV": 0}, "notes_on_the_results": {"notes": ["Band gap by G₀W₀: 8.81 eV, direct, at Γ.", "In HSE06, G₀W₀'s two edge states lie 6.69 eV apart. With bare exact exchange in place of HSE06's exchange and correlation they would lie 15.4 eV apart, so screening takes back 6.6 eV. The quasiparticles' weights Z are 0.83 at the top and 0.88 at the bottom.", "Convergence: 24 k-points, with the screening and the empty bands cut off at 100 eV, give an unconverged 8.17 eV. Extrapolating the mesh, from 8 and 24 points, changes that by −0.01 eV. Extrapolating the basis, by runs with harder PAW files and cutoffs of up to 260 eV on a coarser mesh, from r²SCAN, and by a remainder that is fitted to higher cutoffs in small cells, changes it by +0.65 eV. The numerical error is about ±0.09 eV, mostly from the basis."], "on_the_method": {"caveats": ["The numerical error is about ±0.09 eV, mostly from the basis."], "uncertainty_of_the_calculation": {"band gap": "0.09 eV"}}}, "run_times": {"this_calculation": ["G₀W₀@HSE06 quasiparticle energies with their ground state (28 atoms, 8 k-points, 753 bands, 100 eV screening cutoff): 2.5 h on 4 vCPUs (Intel Xeon).", "G₀W₀@HSE06 quasiparticle energies with their ground state (28 atoms, 24 k-points, 753 bands, 100 eV screening cutoff): 41 min on 16 vCPUs (Intel Xeon).", "G₀W₀@r²SCAN quasiparticle energies with their ground state, 3 runs (28 atoms, 2 k-points): from 76 s (753 bands, 100 eV screening cutoff) to 7.3 min (1,487 bands, 165 eV screening cutoff) on 4 vCPUs (Intel Xeon), summing to 11 min.", "G₀W₀@r²SCAN quasiparticle energies with their ground state (28 atoms, 2 k-points, 2,848 bands, 260 eV screening cutoff): 7.6 min on 16 vCPUs (AMD EPYC).", "r²SCAN single point with band energies (28 atoms, 36 k-points, bands at 7 k-points): 15 s on 4 vCPUs (Intel Xeon).", "Together these used 23 vCPU-hours."]}}